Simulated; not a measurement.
{"material": "amorphous Hf₆₂Zr₁₆Al₁₁La₁₁ oxide", "family": "amorphous high-κ oxides", "design": {"base": "Hf", "second": "Al", "second_percent": 11, "third": "La", "third_percent": 11, "fourth": "Zr", "fourth_percent": 16, "nitrogen": 0}, "nominal_atomic_percent": {"Al": 3.81, "Hf": 21.45, "La": 3.81, "O": 65.4, "Zr": 5.54}, "method": "One cell of this glass, which learned potentials quenched from the melt and DFT then relaxed. One cell's values scatter about the glass's. Springs kept the hot anions from pairing. So fast a quench leaves more disorder than a real glass has, and the composition may really crystallise or unmix. VASP then calculated the cells in r²SCAN+rVV10 at one k-point, without spin. A cell counts as relaxed if no force is over 0.15 eV/Å. A learned potential proposes how the ions follow a strain or a field, and directions in which it slides are pinned. That can leave one cell's modulus a fifth too high. The moduli are Voigt's averages, an upper bound. Neighbours are counted within 1.32 times the cation's usual distance to its three nearest anions, and their means are over the cations. The mean bond length averages each kind of bond's median. The formation energy is from the elements' crystals and molecules, whose runs had their own cutoff and k-meshes, with no correction. The electrons' responses are plain r²SCAN's. The spectrum is of independent electrons on a finer mesh, with the empty bands raised by HSE06's shift. Tauc's line is fitted where α is 30,000 to 200,000 per cm, and no gap is given where it ends well below the cells' lowest transitions. The index is at 633 nm, from ε∞ in a finite field, with that spectrum's dispersion.", "check_against_measurements": {"summary": "Against measurements on dense films and bulk glasses of oxides and oxynitrides, this method's mean error, and its root-mean-square error in a change, were: density 1% low and 5% (45 cases); Young's modulus 18% low and 21% (29 cases); index 1% high and 3% (34 cases); dielectric constant κ 3% low and 37% (76 cases); Tauc gap 13% low and 23% (31 cases, and 1 with no value). Over amorphous materials of all sorts, they were 1% high and 2% for 50 bond lengths, and 1% high and 13% for 53 coordination numbers. No formation energy or thermal conductivity was compared.", "properties": {"density": {"bar": "met", "least_change_taken_as_resolved": "12%"}, "Young's modulus": {"bar": "missed, with an error in a change of 21% (23% among films), against a bar of 11% and 64% for predicting no change", "least_change_taken_as_resolved": "26%"}, "refractive index": {"bar": "missed, with an error in a change of 4.1% among films, against a bar of 3.5% and 19% for predicting no change", "least_change_taken_as_resolved": "7%"}, "dielectric constant κ": {"bar": "missed, with an error in a change of 37% (45% among films), against a bar of 15% and 90% for predicting no change", "least_change_taken_as_resolved": "57%"}, "Tauc gap": {"bar": "missed, with an error in a change of 23%, against a bar of 9% and 39% for predicting no change", "least_change_taken_as_resolved": "26%"}, "mean bond length": {"bar": "missed, with an error in a change of 2.7% among films, against a bar of 2% and 22% for predicting no change", "least_change_taken_as_resolved": "4%"}, "mean coordination number": {"bar": "missed, with an error in a change of 13% (15% among films), against a bar of 10% and 69% for predicting no change", "least_change_taken_as_resolved": "17%"}}}, "atoms_in_the_cell": {"Al": 4, "Hf": 22, "La": 4, "O": 66, "Zr": 5}, "density_g_per_cm3": 8.11, "youngs_modulus_gpa": 155.248, "mean_coordination": 6.457, "mean_bond_length_angstrom": 2.151, "formation_energy_ev_per_atom": -3.679, "static_dielectric_constant": 20.019, "refractive_index": 2.088, "tauc_gap_ev": 5.207, "bulk_modulus_gpa": 146.628, "shear_modulus_gpa": 58.649, "electronic_dielectric_constant": 4.232, "hse06_gap_between_levels_at_gamma_ev": 5.055, "failures": [], "structure_from_the_learned_potential": {"cubic_cell_side_angstrom": 10.818, "positions_angstrom": {"Al": [[5.615, 0.543, 8.798], [7.27, 8.04, 5.01], [9.167, 8.93, 7.201], [8.048, 1.57, 9.65]], "Hf": [[5.881, 4.524, 9.119], [1.738, 2.645, 5.543], [1.085, 7.549, 4.646], [8.694, 6.259, 3.057], [10.286, 4.993, 6.066], [4.861, 3.963, 3.362], [0.072, 9.953, 9.844], [2.543, 5.276, 9.939], [9.477, 9.349, 2.401], [6.128, 1.729, 6.175], [3.408, 5.436, 6.304], [4.024, 7.313, 3.269], [4.718, 2.075, 0.564], [6.76, 5.162, 6.307], [0.857, 7.29, 7.952], [5.701, 6.938, 0.626], [7.356, 9.73, 10.709], [10.752, 2.7, 10.523], [2.853, 1.945, 8.616], [3.773, 9.463, 0.079], [7.862, 3.752, 0.83], [5.928, 7.852, 8.257]], "La": [[5.834, 10.625, 2.987], [1.884, 0.078, 2.732], [9.134, 6.525, 10.098], [9.472, 2.178, 3.448]], "O": [[7.248, 1.254, 7.955], [1.021, 6.891, 9.998], [7.824, 10.334, 1.806], [7.245, 5.905, 8.184], [0.145, 3.288, 6.824], [7.087, 3.122, 9.823], [9.984, 8.821, 0.511], [8.511, 4.008, 6.123], [2.03, 6.458, 3.13], [6.926, 5.372, 10.805], [3.719, 9.348, 3.322], [6.091, 2.936, 1.73], [10.658, 8.388, 6.258], [2.964, 4.14, 4.347], [1.675, 3.492, 9.585], [10.798, 1.235, 5.394], [4.301, 3.083, 9.666], [10.193, 6.568, 1.74], [1.321, 9.366, 8.263], [9.655, 10.636, 7.244], [5.654, 8.32, 4.39], [3.894, 0.44, 9.753], [0.639, 8.647, 2.926], [10.172, 5.958, 7.817], [0.672, 2.677, 1.674], [10.343, 0.227, 2.742], [5.998, 3.558, 7.223], [0.967, 0.983, 9.816], [1.905, 9.523, 5.165], [8.024, 1.47, 5.342], [7.487, 7.216, 1.795], [6.374, 0.851, 10.499], [9.644, 4.4, 10.782], [10.25, 6.321, 4.448], [8.567, 8.6, 3.995], [9.511, 2.303, 8.882], [4.027, 0.439, 1.487], [1.753, 5.32, 0.96], [5.426, 0.018, 5.268], [3.456, 7.651, 1.287], [5.694, 2.568, 4.405], [7.556, 8.395, 6.732], [7.577, 6.317, 4.847], [4.502, 5.524, 10.322], [8.905, 10.747, 9.911], [2.6, 1.423, 4.282], [5.599, 9.116, 1.031], [0.396, 3.724, 4.234], [2.959, 3.548, 7.006], [5.024, 6.02, 7.435], [7.136, 7.812, 10.052], [8.907, 2.047, 0.647], [8.395, 4.311, 2.726], [9.827, 8.394, 8.739], [3.516, 3.258, 1.889], [1.98, 1.099, 7.043], [5.137, 5.854, 2.382], [4.615, 1.263, 7.537], [1.334, 6.055, 6.107], [1.728, 9.412, 0.37], [6.31, 9.777, 8.882], [5.106, 5.221, 5.026], [4.534, 8.004, 9.773], [4.521, 8.744, 7.188], [3.233, 7.337, 5.171], [2.588, 6.189, 8.157]], "Zr": [[0.752, 10.44, 6.499], [9.304, 1.93, 6.881], [4.022, 9.426, 5.496], [1.182, 7.392, 1.277], [1.722, 4.144, 2.606]]}}, "structure_relaxed_by_dft": {"cubic_cell_side_angstrom": 10.771, "positions_angstrom": {"Al": [[5.623, 0.41, 8.756], [7.283, 7.971, 5.017], [9.158, 8.868, 7.175], [7.941, 1.551, 9.68]], "Hf": [[5.901, 4.538, 9.1], [1.647, 2.681, 5.567], [1.087, 7.563, 4.635], [8.698, 6.208, 3.051], [10.157, 4.978, 6.028], [4.888, 4.014, 3.325], [0.047, 9.869, 9.78], [2.604, 5.073, 9.904], [9.479, 9.177, 2.355], [6.059, 1.802, 6.188], [3.316, 5.443, 6.258], [4.086, 7.188, 3.427], [4.833, 2.058, 0.531], [6.553, 5.007, 6.111], [0.911, 7.207, 7.954], [5.69, 6.924, 0.635], [7.505, 9.582, 10.654], [10.646, 2.662, 10.418], [2.812, 1.903, 8.565], [3.773, 9.408, 0.09], [7.81, 3.705, 0.93], [5.931, 7.806, 8.176]], "La": [[5.904, 10.43, 2.906], [1.923, 10.745, 2.642], [9.112, 6.424, 10.019], [9.502, 2.048, 3.415]], "O": [[7.19, 1.296, 7.919], [1.06, 6.749, 10.0], [7.875, 10.286, 1.814], [7.184, 5.766, 8.094], [0.121, 3.297, 6.826], [6.726, 2.963, 10.031], [9.583, 8.797, 0.373], [8.425, 3.924, 6.157], [2.136, 6.398, 3.208], [6.959, 5.307, 0.046], [3.733, 9.222, 3.316], [6.126, 2.78, 1.957], [10.657, 8.377, 6.227], [3.024, 4.066, 4.439], [1.517, 3.447, 9.451], [10.682, 1.252, 5.44], [4.04, 3.186, 9.744], [10.176, 6.637, 1.728], [1.361, 9.29, 8.22], [9.606, 10.576, 7.261], [5.685, 8.421, 4.462], [3.908, 0.428, 9.72], [0.704, 8.539, 2.858], [10.12, 5.949, 7.783], [0.59, 2.596, 1.587], [10.363, 0.118, 2.664], [5.841, 3.544, 7.328], [0.955, 0.949, 9.618], [1.853, 9.648, 5.033], [7.889, 1.36, 5.313], [7.464, 7.221, 1.846], [6.392, 0.687, 10.473], [9.582, 4.348, 0.056], [10.198, 6.355, 4.451], [8.56, 8.553, 3.997], [9.307, 2.424, 8.853], [4.093, 0.418, 1.468], [1.885, 5.145, 1.018], [5.021, 0.472, 4.98], [3.572, 7.574, 1.313], [6.023, 3.325, 4.807], [7.58, 8.298, 6.714], [7.551, 6.241, 4.831], [4.555, 5.609, 10.186], [8.932, 0.007, 9.804], [2.025, 1.86, 3.771], [5.655, 9.044, 0.946], [0.315, 3.811, 4.265], [2.927, 3.526, 7.012], [5.009, 6.084, 7.225], [7.088, 7.671, 9.97], [8.797, 1.997, 0.638], [8.415, 4.262, 2.77], [9.844, 8.328, 8.691], [3.62, 3.187, 1.892], [2.114, 1.059, 6.849], [5.163, 5.756, 2.312], [4.617, 1.233, 7.561], [1.301, 6.021, 6.091], [1.673, 9.296, 0.374], [6.505, 9.684, 8.792], [4.9, 5.613, 4.784], [4.484, 8.085, 9.624], [4.696, 8.959, 7.096], [3.144, 7.463, 5.297], [2.61, 6.074, 8.155]], "Zr": [[0.732, 10.409, 6.499], [9.167, 1.934, 6.869], [3.969, 9.542, 5.456], [1.36, 7.188, 1.31], [1.749, 3.835, 2.66]]}}, "run_times": ["melt and quench on the learned potential PET-MAD-S 1.6 (with VASP's single points, to correct its pressure), 6 runs (96 to 104 atoms): 5,576 to 10,430 s each on 4 vCPUs (AMD EPYC, Intel Xeon).", "r²SCAN+rVV10 relaxation in VASP, 6 runs (96 to 104 atoms): 263 to 2,512 s each on 16 vCPUs (AMD EPYC, Intel Xeon).", "r²SCAN response to a field in VASP, 4 runs (96 to 104 atoms): 1,051 to 4,422 s each on 16 vCPUs (AMD EPYC, Intel Xeon).", "r²SCAN+rVV10 force constants in VASP, 4 runs (96 to 104 atoms): 767 to 1,881 s each on 16 vCPUs (AMD EPYC).", "r²SCAN+rVV10 elastic constants in VASP, 6 runs (96 to 104 atoms): 904 to 2,522 s each on 16 vCPUs (AMD EPYC, Intel Xeon).", "HSE06 levels in VASP, 4 runs (96 to 104 atoms): 255 to 410 s each on 16 vCPUs (AMD EPYC, Intel Xeon).", "r²SCAN optical spectrum in VASP, 4 runs (96 to 104 atoms): 754 to 1,362 s each on 16 vCPUs (AMD EPYC)."]}